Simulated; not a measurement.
{"formula": "Cs2Bi2USe6", "space_group": "C2/m", "property": "magnetic ground state among collinear orders", "method": {"name": "r²SCAN+rVV10", "program": "dft", "known_error": "On compounds of Ce, Yb and the actinides in our tests, it told rightly whether a magnet has a net moment or is an antiferromagnet in 29 of 41, and gave moments to 30 of 43 that have no magnetic order. Its competing phases and elements may have used any of our builds. Put on one zero, their energies agreed within 0.13 meV per atom in nine of ten, but about one magnetic run in fifty ended in another state."}, "notes": ["The moments are spins alone, and a site's is that within a sphere whose radius is about 0.4 of its atom's shortest bond.", "A label such as Se1 counts that element's sites, in the structure's order.", "The values with spin–orbit coupling rest on a further run, with no atom moved and the spins started along c. All the others leave it out. A small change in an actinide's spin doesn't show that the coupling matters little.", "A partly filled 5f shell has several states in r²SCAN, and a calculation can end in one that is up to 0.1 eV per atom above the lowest, with another gap and another ranking of the magnetic orders.", "The moments on uranium are the spins alone, without the orbital moment, which opposes the spin and is usually as large or larger. The real moments on uranium, and their order, may be quite different, or they may vanish.", "r²SCAN puts the filled 5f levels of uranium too high and the empty ones too low, so the real gap may be much wider than r²SCAN's.", "The ground state's band edges weren't searched for again with spin–orbit coupling, so its gap with that may be too wide. The ground state's two gaps alone don't show whether spin–orbit coupling has inverted the bands.", "With spin–orbit coupling a gap in r²SCAN+rVV10 is usually too narrow, unless the bands are inverted, so it needn't be nearer the real one than the gap without."], "caution": "Some of these results are doubtful; see the notes after them.", "structure": {"cell": {"a": 7.329, "b": 12.641, "c": 8.849, "beta": 106.53}, "sites": [["Cs", "4g", 0, 0.1699, 0], ["Bi", "4h", 0, 0.3315, 0.5], ["U", "2c", 0, 0, 0.5], ["Se", "4i", 0.2595, 0, 0.3132], ["Se", "8j", 0.2294, 0.1611, 0.6896]], "relaxed_in": "r²SCAN+rVV10", "starting_structure": "a calculated one from the Alexandria database"}, "values": {"magnetic_order": "antiferromagnetic", "kind_of_order_is_decided_in_this_method": true, "net_moment_μB_per_formula_unit": 0.0, "site_moments_μB": {"U": [2.0, -2.0], "Se1": [0.03, -0.03]}, "with_spin_orbit": {"sizes_of_spin_moments_μB": {"U": 1.85}}, "without_it_on_the_same_k_points": {"sizes_of_spin_moments_μB": {"U": 2.01}}, "list_of_orders": [{"order": "the ground state's order (spins opposed in all of the U–U pairs at 7.31 Å, none at 7.33 Å and all at 8.85 Å)", "energy_meV_per_magnetic_atom": -0.7}, {"order": "spins opposed in all of the U–U pairs at 7.31 Å, none at 7.33 Å and none at 8.85 Å", "energy_meV_per_magnetic_atom": -0.7}, {"order": "spins opposed in half of the U–U pairs at 7.31 Å, all at 7.33 Å and all at 8.85 Å", "energy_meV_per_magnetic_atom": -0.6}, {"order": "spins opposed in half of the U–U pairs at 7.31 Å, all at 7.33 Å and none at 8.85 Å", "energy_meV_per_magnetic_atom": -0.6}, {"order": "parallel spins", "energy_meV_per_magnetic_atom": 0}]}, "ground_state": {"method": "r²SCAN+rVV10", "program": "dft", "energy_above_hull_meV_per_atom": 0}, "notes_on_the_results": {"notes": ["By their coarse meshes of k-points, the list's energies can be several meV off.", "Spins are opposed in all of the U–U pairs at 7.31 Å and in none at 7.33 Å. With its spins parallel, the net moment is 2.00 μB per formula unit, which counts the spin outside the spheres too. The spins lie 7.3 Å or more apart and hardly couple, so they would be paramagnetic at all but the lowest temperatures.", "This is the lowest state found from seven collinear starts. The list's distances and energies, per U, are from rougher runs with fewer k-points, on the structure relaxed from parallel spins. With the full k-points, and relaxed only where that promised a gain, this state lies 0.7 meV per U below parallel spins. Relaxing this order promised next to no gain, so its structure is the one to which the parallel start relaxed. The list leaves out further states, from 0.0 up."]}}